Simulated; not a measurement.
{"formula": "CuNbO3F", "space_group": "P-1", "property": "altermagnetism and spin splitting", "method": {"name": "r²SCAN", "program": "dft", "known_error": "Its classing of a given order agreed with a second analysis for all 137 antiferromagnets in our tests, so it is as sure as the calculated order and structure."}, "notes": ["The remaining notes are on the crystal's structure and ground state.", "r²SCAN can choose the wrong magnetic order, or give one to a crystal that really has none."], "caution": "The crystal's structure or ground state is in some doubt; see the notes after the results.", "structure": {"cell": {"a": 3.779, "b": 6.622, "c": 6.593, "alpha": 66.78, "beta": 86.76, "gamma": 81.32}, "sites": [["Cu", "2i", 0.2133, 0.3551, 0.1914], ["Nb", "2i", 0.235, 0.164, 0.7798], ["O", "2i", 0.1759, 0.3954, 0.8879], ["O", "2i", 0.2212, 0.3078, 0.4893], ["O", "2i", 0.2517, 0.9179, 0.1457], ["F", "2i", 0.3332, 0.85, 0.7587]], "relaxed_in": "r²SCAN", "starting_structure": "a measured one from the Crystallography Open Database"}, "values": {"is_altermagnet": false, "largest_spin_moment_within_a_sphere_μB": 0.69}, "ground_state": {"method": "r²SCAN", "program": "dft", "energy_above_hull_meV_per_atom": 27, "magnetic_order": "antiferromagnetic"}, "notes_on_the_results": {"notes": ["In the calculated order, spins are parallel out to 5.12 Å, and opposed in all of the Cu–Cu pairs at 5.23 Å and in none at 5.27 Å. The real crystal's pattern can be another.", "It isn't an altermagnet, since a translation takes one spin's atoms to the other's, which makes the two spins' bands the same at every k-point. None of the orders that were searched is one.", "The remaining notes are on the crystal's structure and ground state.", "Without a U, the gap in r²SCAN of a compound with moments on an open d shell can be several times too narrow."]}}